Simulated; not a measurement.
{"formula": "Mn3Cr2Sn(PO4)6", "space_group": "P1", "property": "electric field gradients and quadrupole couplings", "method": {"name": "r²SCAN+U (U = 1.7 eV on Mn and 1 eV on Cr)", "program": "dft", "known_error": "In our tests on 74 crystals, none a known magnet or with a U, 83 quadrupole couplings lay typically 10% from the measured ones, but small ones can be far off, and in four salts with nearly degenerate d orbitals Fe's Mössbauer splittings were mostly 1.6 to 3 times too large."}, "notes": ["The gradients are for atoms at rest. Vzz is the tensor's principal value of largest size. A coupling is the size of eQVzz/h, for the isotope's tabulated quadrupole moment Q (Stone, IAEA, INDC(NDS)-0833, 2021). A site's number counts its element's sites in the structure's order.", "Spin–orbit coupling is left out, which can move the gradients at and beside Sn. In our tests it moved some heavy elements' by next to nothing, and Bi's in Bi₂Se₃ by over half.", "The gradients are those of the magnetic state, whose order, uneven filling of the orbitals or slight distortion can give a site a gradient or an asymmetry that the structure's symmetry forbids. Where it makes a site's atoms differ, the largest is given. An NQR line leaves out the hyperfine field of that order, which would split it.", "The remaining notes are on the crystal's structure and ground state.", "In our tests on oxides, the gap in r²SCAN with a U missed measured ones by 0.5 eV on average, and was about as often too wide as too narrow.", "r²SCAN+U can choose the wrong magnetic order, or give one to a crystal that really has none.", "With a U, an order of the d orbitals can distort a crystal far more than it really does."], "caution": "Some of these results are doubtful; see the notes after them.", "structure": {"cell": {"a": 8.224, "b": 8.376, "c": 8.462, "alpha": 61.5, "beta": 62.61, "gamma": 62.3}, "sites": [["Mn", "1a", 0, 0, 0], ["Mn", "1a", 0.1944, 0.2105, 0.2074], ["Mn", "1a", 0.4851, 0.501, 0.4965], ["Cr", "1a", 0.3408, 0.3563, 0.353], ["Cr", "1a", 0.8428, 0.8612, 0.859], ["Sn", "1a", 0.6904, 0.7136, 0.7099], ["P", "1a", 0.0911, 0.8035, 0.4041], ["P", "1a", 0.2862, 0.598, 0.9097], ["P", "1a", 0.3925, 0.1097, 0.7918], ["P", "1a", 0.5844, 0.9063, 0.3002], ["P", "1a", 0.7923, 0.4026, 0.1012], ["P", "1a", 0.889, 0.3078, 0.6008], ["O", "1a", 0.0129, 0.8264, 0.2644], ["O", "1a", 0.0857, 0.752, 0.9198], ["O", "1a", 0.0942, 0.2962, 0.4587], ["O", "1a", 0.1575, 0.9667, 0.3548], ["O", "1a", 0.2509, 0.6007, 0.4242], ["O", "1a", 0.2554, 0.0313, 0.8046], ["O", "1a", 0.2694, 0.4433, 0.1137], ["O", "1a", 0.3423, 0.1729, 0.9506], ["O", "1a", 0.3442, 0.5244, 0.7566], ["O", "1a", 0.4193, 0.2664, 0.5883], ["O", "1a", 0.4264, 0.1095, 0.2859], ["O", "1a", 0.4401, 0.6694, 0.8866], ["O", "1a", 0.5082, 0.7484, 0.3577], ["O", "1a", 0.587, 0.4208, 0.2452], ["O", "1a", 0.6024, 0.9544, 0.7814], ["O", "1a", 0.6526, 0.8772, 0.4558], ["O", "1a", 0.7337, 0.9193, 0.1032], ["O", "1a", 0.7369, 0.3631, 0.5152], ["O", "1a", 0.7802, 0.6124, 0.9483], ["O", "1a", 0.8379, 0.2598, 0.0183], ["O", "1a", 0.8429, 0.4625, 0.6764], ["O", "1a", 0.8951, 0.1076, 0.7524], ["O", "1a", 0.9409, 0.7882, 0.6094], ["O", "1a", 0.9481, 0.3614, 0.1777]], "relaxed_in": "r²SCAN+U (U = 1.7 eV on Mn and 1 eV on Cr)", "starting_structure": "a calculated one from the Alexandria database"}, "values": {"sites": {"Mn1": {"Vzz_1e21_V_per_m2": 4.69, "asymmetry": 0.06, "Vzz_axis": "at 81° to its shortest bond (to O)", "isotope": "55Mn", "quadrupole_coupling_size_MHz": 37.4, "highest_NQR_line_MHz": 11.2}, "Mn2": {"Vzz_1e21_V_per_m2": -8.43, "asymmetry": 0.3, "Vzz_axis": "towards a neighbouring O", "isotope": "55Mn", "quadrupole_coupling_size_MHz": 67.3, "highest_NQR_line_MHz": 19.8}, "Mn3": {"Vzz_1e21_V_per_m2": -7.57, "asymmetry": 0.16, "Vzz_axis": "towards a neighbouring O", "isotope": "55Mn", "quadrupole_coupling_size_MHz": 60.4, "highest_NQR_line_MHz": 18.0}, "Cr1": {"Vzz_1e21_V_per_m2": -3.67, "asymmetry": 0.98, "isotope": "53Cr", "quadrupole_coupling_size_MHz": 13.3, "highest_NQR_line_MHz": 7.65}, "Cr2": {"Vzz_1e21_V_per_m2": 3.3, "asymmetry": 0.34, "isotope": "53Cr", "quadrupole_coupling_size_MHz": 12.0, "highest_NQR_line_MHz": 6.11}, "Sn": {"Vzz_1e21_V_per_m2": 3.66, "asymmetry": 0.29}, "P1": {"Vzz_1e21_V_per_m2": -3.44, "asymmetry": 0.89}, "P2": {"Vzz_1e21_V_per_m2": 2.8, "asymmetry": 0.94}, "P3": {"Vzz_1e21_V_per_m2": -4.84, "asymmetry": 0.77}, "P4": {"Vzz_1e21_V_per_m2": 2.66, "asymmetry": 0.16}, "P5": {"Vzz_1e21_V_per_m2": 3.57, "asymmetry": 0.55}, "P6": {"Vzz_1e21_V_per_m2": 2.33, "asymmetry": 0.56}, "O1": {"Vzz_1e21_V_per_m2": 8.82, "asymmetry": 0.28, "isotope": "17O", "quadrupole_coupling_size_MHz": 5.46, "highest_NQR_line_MHz": 1.61}, "O2": {"Vzz_1e21_V_per_m2": 11.2, "asymmetry": 0.48, "isotope": "17O", "quadrupole_coupling_size_MHz": 6.96, "highest_NQR_line_MHz": 2.0}, "O3": {"Vzz_1e21_V_per_m2": 11.3, "asymmetry": 0.53, "isotope": "17O", "quadrupole_coupling_size_MHz": 6.98, "highest_NQR_line_MHz": 2.0}, "O4": {"Vzz_1e21_V_per_m2": 11.6, "asymmetry": 0.14, "isotope": "17O", "quadrupole_coupling_size_MHz": 7.21, "highest_NQR_line_MHz": 2.15}, "O5": {"Vzz_1e21_V_per_m2": -10.5, "asymmetry": 0.94, "isotope": "17O", "quadrupole_coupling_size_MHz": 6.51, "highest_NQR_line_MHz": 1.74}, "O6": {"Vzz_1e21_V_per_m2": 8.25, "asymmetry": 0.35, "isotope": "17O", "quadrupole_coupling_size_MHz": 5.11, "highest_NQR_line_MHz": 1.5}, "O7": {"Vzz_1e21_V_per_m2": -10.9, "asymmetry": 0.82, "isotope": "17O", "quadrupole_coupling_size_MHz": 6.76, "highest_NQR_line_MHz": 1.84}, "O8": {"Vzz_1e21_V_per_m2": 9.94, "asymmetry": 0.09, "isotope": "17O", "quadrupole_coupling_size_MHz": 6.16, "highest_NQR_line_MHz": 1.84}, "O9": {"Vzz_1e21_V_per_m2": 9.66, "asymmetry": 0.14, "isotope": "17O", "quadrupole_coupling_size_MHz": 5.98, "highest_NQR_line_MHz": 1.79}, "O10": {"Vzz_1e21_V_per_m2": -10.3, "asymmetry": 0.9, "isotope": "17O", "quadrupole_coupling_size_MHz": 6.4, "highest_NQR_line_MHz": 1.72}, "O11": {"Vzz_1e21_V_per_m2": -11.2, "asymmetry": 0.81, "isotope": "17O", "quadrupole_coupling_size_MHz": 6.91, "highest_NQR_line_MHz": 1.89}, "O12": {"Vzz_1e21_V_per_m2": 12.5, "asymmetry": 0.34, "isotope": "17O", "quadrupole_coupling_size_MHz": 7.76, "highest_NQR_line_MHz": 2.28}, "O13": {"Vzz_1e21_V_per_m2": 11.3, "asymmetry": 0.18, "isotope": "17O", "quadrupole_coupling_size_MHz": 6.98, "highest_NQR_line_MHz": 2.08}, "O14": {"Vzz_1e21_V_per_m2": 11.2, "asymmetry": 0.45, "isotope": "17O", "quadrupole_coupling_size_MHz": 6.95, "highest_NQR_line_MHz": 2.01}, "O15": {"Vzz_1e21_V_per_m2": -10.8, "asymmetry": 0.74, "isotope": "17O", "quadrupole_coupling_size_MHz": 6.69, "highest_NQR_line_MHz": 1.85}, "O16": {"Vzz_1e21_V_per_m2": 13.2, "asymmetry": 0.24, "isotope": "17O", "quadrupole_coupling_size_MHz": 8.16, "highest_NQR_line_MHz": 2.42}, "O17": {"Vzz_1e21_V_per_m2": 11.7, "asymmetry": 0.46, "isotope": "17O", "quadrupole_coupling_size_MHz": 7.25, "highest_NQR_line_MHz": 2.09}, "O18": {"Vzz_1e21_V_per_m2": 11.3, "asymmetry": 0.19, "isotope": "17O", "quadrupole_coupling_size_MHz": 7.02, "highest_NQR_line_MHz": 2.09}, "O19": {"Vzz_1e21_V_per_m2": -11.0, "asymmetry": 0.8, "isotope": "17O", "quadrupole_coupling_size_MHz": 6.8, "highest_NQR_line_MHz": 1.86}, "O20": {"Vzz_1e21_V_per_m2": 9.05, "asymmetry": 0.21, "isotope": "17O", "quadrupole_coupling_size_MHz": 5.6, "highest_NQR_line_MHz": 1.67}, "O21": {"Vzz_1e21_V_per_m2": 13.5, "asymmetry": 0.15, "isotope": "17O", "quadrupole_coupling_size_MHz": 8.34, "highest_NQR_line_MHz": 2.49}, "O22": {"Vzz_1e21_V_per_m2": 11.6, "asymmetry": 0.44, "isotope": "17O", "quadrupole_coupling_size_MHz": 7.2, "highest_NQR_line_MHz": 2.09}, "O23": {"Vzz_1e21_V_per_m2": -10.9, "asymmetry": 0.82, "isotope": "17O", "quadrupole_coupling_size_MHz": 6.74, "highest_NQR_line_MHz": 1.84}, "O24": {"Vzz_1e21_V_per_m2": 11.7, "asymmetry": 0.2, "isotope": "17O", "quadrupole_coupling_size_MHz": 7.23, "highest_NQR_line_MHz": 2.15}}}, "ground_state": {"method": "r²SCAN+U", "program": "dft", "energy_above_hull_meV_per_atom": 95, "magnetic_order": "antiferromagnetic"}, "notes_on_the_results": {"notes": ["By Löwdin's projections, Mn1's d orbitals hold 5.18 electrons, and dxy + dx²−y² − (dxz + dyz)/2 − dz² is +0.02, with z along the axis of Vzz; Mn2's d orbitals hold 4.94 electrons, and dxy + dx²−y² − (dxz + dyz)/2 − dz² is −0.49, with z along the axis of Vzz; Mn3's d orbitals hold 4.96 electrons, and dxy + dx²−y² − (dxz + dyz)/2 − dz² is −0.46, with z along the axis of Vzz. These counts move charge from anions to cations, so they compare only between sites with like neighbours, and to about 0.03 electron. A positive imbalance makes Vzz more positive, but uneven p orbitals, which aren't counted, often outweigh it.", "Where the asymmetry is near 1, Vzz's sign and axis say little.", "The remaining notes are on the crystal's structure and ground state.", "The crystal's relaxation began in space group R3 with 36 atoms in the primitive cell, and didn't keep that symmetry.", "The electrons with a U may settle in several states, and this is the lowest that a search found in this cell."]}, "run_times": {"this_property": ["r²SCAN+U single point with electric field gradients (72 atoms, 105 k-points, spin-polarised): 10 min on 32 vCPUs (AMD EPYC).", "r²SCAN+U single point (72 atoms, 105 k-points, spin-polarised): 12 min on 32 vCPUs (AMD EPYC).", "Together these used 12 vCPU-hours."]}}